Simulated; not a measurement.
{"material": "amorphous Al₂O₃ on monolayer MoTe₂", "family": "amorphous insulators on monolayer channels", "design": {"channel": "MoTe2", "host": "Al", "guest": null, "share": 0.2, "nitrogen": 0}, "what": "one periodic stack of amorphous Al₂O₃ and monolayer MoTe₂, with two interfaces", "formula": "Al68Mo12H8O106Te24", "method": "A stack is periodic, with one perfect trigonal prismatic sheet of 12 formula units between the two faces of a film of the insulator. The film was melted and quenched alone by the learned potential PET-MAD, with every mass set to 25 u, and four hydrogens on each face, which extra anions balance (two H₂O in an oxide). Restraints kept it within 21 Å, the anions apart, and each hydrogen on an anion near its face. That potential, with D3's dispersion, laid the sheet on the film and set the stack's height. Then r²SCAN+rVV10 relaxed its atoms for up to about eight steps at Γ, and r²SCAN at one other k-point lined up the sheet and the film's middle by the potentials at their atoms. The insulator's edges are medians over 6 cells of the glass alone, which PET-MAD quenched and r²SCAN relaxed. They are from PBE0 with 1/ε∞ of exact exchange, in one snapshot of PET-MAD's zero-point and 300 K vibrations. The sheet is cut from the 2H crystal, as r²SCAN+rVV10 relaxes that. Its edges are the free sheet's in HSE06, each moved as spin–orbit coupling moves r²SCAN's. The code is our DFT code, but for the crystal, the spin–orbit shifts and the glass's ε∞, which are VASP's.", "check_against_measurements": {"summary": "This method failed its check, against 20 barriers for holes by photoemission on MoS₂ and WS₂ of one or more layers. A change of insulator was 1.31 eV off (root mean square), where 0.5 was allowed and predicting no change gives 1.28. The values were 1.0 eV off, and the worst, one each of TiO₂ and ZnO, 2.5 eV. Three changes of channel on silica were 0.95 eV off, against 0.57. Six conduction edges by internal photoemission were from 0.4 eV too low to 1.4 eV too high. These figures are from before hydrogen was tethered to the anions in the melt. The channel's gap, which the barrier for electrons subtracts, is unchecked, as are the density, the permittivity and the bonds.", "properties": {}}, "caveats": ["The barriers rest on the dipoles of the film's faces, which the potential and the assumed amount of hydrogen set, and the standard errors leave that out. The potential feels no long-range field, and nothing keeps a film unpolarised. So a stack's barriers are for the film's middle, between faces whose own can differ by 2 eV. An insulator that is grown on a sheet may meet it quite differently, and its screening of the sheet's gap isn't included.", "A stack has a gap if r²SCAN gives it over 0.3 eV at its one k-point. The others are averaged in, and the mean is unsound if they are the majority.", "By our own rule, a cell is partly crystallised if its cations' strongest Bragg peak is over half a perfect crystal's. Glassy ones have 0.15 to 0.4 of it, and some lie between.", "The hybrid's gaps of these glasses can miss those of real films by about 2 eV either way. Silica's is 9.9 eV against a measured 8.9 (Afanas'ev and Stesmans, 2000).", "The quick quench leaves defects in some films, such as molecules of water, or silicon with under four anions."], "this_stack": {"electron_barrier_ev": 1.421, "hole_barrier_ev": 4.456, "r2scan_gap_at_one_k_point_ev": 1.499}, "mean_of_all_stacks": {"electron_barrier_ev": 1.482, "hole_barrier_ev": 4.395, "percent_with_a_gap": 100.0}, "partly_crystallised": false, "strongest_bragg_peak_of_the_cations": 0.176, "closest_pair_across_without_hydrogen": {"atoms": "Te–O", "angstrom": 2.86}, "hydrogens_on_no_anion": 0, "oxygens_with_two_or_more_hydrogens": 1, "quench_ps": 14.4, "structure_from_learned_potential": {"lattice_angstrom": [[12.271, 0.0, 0.0], [-6.135, 10.627, 0.0], [0.0, 0.0, 27.337]], "sites_fractional": [["Mo", 0.1462, 0.6534, 0.0549], ["Te", 0.809, 0.3176, 0.9897], ["Te", 0.8112, 0.3202, 0.1206], ["Mo", 0.309, 0.9836, 0.0563], ["Te", 0.9776, 0.6535, 0.9898], ["Te", 0.9788, 0.6522, 0.1197], ["Mo", 0.1431, 0.1524, 0.0557], ["Te", 0.8114, 0.8195, 0.9908], ["Te", 0.8093, 0.8175, 0.1215], ["Mo", 0.3101, 0.4854, 0.0554], ["Te", 0.976, 0.1507, 0.9896], ["Te", 0.9766, 0.1534, 0.1215], ["Mo", 0.477, 0.8199, 0.0562], ["Te", 0.1441, 0.4852, 0.9893], ["Te", 0.1434, 0.4858, 0.1207], ["Mo", 0.4745, 0.3171, 0.0546], ["Te", 0.1435, 0.9856, 0.9902], ["Te", 0.1437, 0.9862, 0.122], ["Mo", 0.6428, 0.6519, 0.0552], ["Te", 0.3083, 0.3183, 0.9892], ["Te", 0.3104, 0.3188, 0.121], ["Mo", 0.81, 0.986, 0.0562], ["Te", 0.4768, 0.653, 0.99], ["Te", 0.4766, 0.652, 0.1212], ["Mo", 0.6431, 0.1515, 0.0561], ["Te", 0.3119, 0.8195, 0.9897], ["Te", 0.3099, 0.8183, 0.1222], ["Mo", 0.8092, 0.4852, 0.0548], ["Te", 0.4745, 0.1484, 0.9907], ["Te", 0.4757, 0.1517, 0.1212], ["Mo", 0.9781, 0.8203, 0.056], ["Te", 0.6422, 0.4851, 0.9891], ["Te", 0.6403, 0.4826, 0.1195], ["Mo", 0.977, 0.3188, 0.0549], ["Te", 0.6439, 0.9848, 0.9902], ["Te", 0.643, 0.9862, 0.1223], ["O", 0.3192, 0.7919, 0.3136], ["Al", 0.7425, 0.6819, 0.4812], ["O", 0.5847, 0.4003, 0.7619], ["O", 0.1818, 0.1345, 0.2922], ["Al", 0.2745, 0.9895, 0.8135], ["Al", 0.9125, 0.5242, 0.3298], ["O", 0.7342, 0.5794, 0.5289], ["O", 0.636, 0.6858, 0.6303], ["O", 0.479, 0.0037, 0.2393], ["O", 0.4337, 0.1321, 0.8041], ["O", 0.1885, 0.8876, 0.7693], ["Al", 0.2095, 0.3503, 0.4515], ["O", 0.5726, 0.1483, 0.4853], ["Al", 0.175, 0.3495, 0.7774], ["O", 0.693, 0.1934, 0.6512], ["Al", 0.6292, 0.42, 0.513], ["O", 0.542, 0.7937, 0.6788], ["Al", 0.5136, 0.5309, 0.6193], ["Al", 0.3073, 0.1706, 0.6967], ["Al", 0.2995, 0.2295, 0.8167], ["Al", 0.592, 0.1691, 0.5498], ["O", 0.0952, 0.7212, 0.2404], ["O", 0.4407, 0.3519, 0.8412], ["O", 0.665, 0.6698, 0.3381], ["O", 0.1362, 0.4687, 0.7927], ["Al", 0.4882, 0.3143, 0.6083], ["Al", 0.6888, 0.2511, 0.4408], ["O", 0.9212, 0.3799, 0.3551], ["O", 0.7757, 0.8774, 0.4098], ["O", 0.5585, 0.7433, 0.5513], ["O", 0.0252, 0.0576, 0.5896], ["O", 0.4907, 0.3755, 0.375], ["O", 0.7366, 0.1736, 0.5572], ["O", 0.3582, 0.683, 0.4837], ["O", 0.649, 0.2097, 0.7389], ["Al", 0.915, 0.1794, 0.7208], ["O", 0.8806, 0.6469, 0.2961], ["O", 0.3416, 0.2249, 0.6357], ["Al", 0.5122, 0.0871, 0.8502], ["O", 0.1726, 0.2543, 0.8275], ["O", 0.9653, 0.2658, 0.5569], ["Al", 0.1509, 0.7756, 0.6575], ["O", 0.6667, 0.8006, 0.8961], ["O", 0.4507, 0.4184, 0.5724], ["O", 0.3899, 0.5392, 0.6501], ["O", 0.665, 0.0952, 0.413], ["Al", 0.5591, 0.1157, 0.6876], ["O", 0.4456, 0.1605, 0.7018], ["Al", 0.3441, 0.3299, 0.5223], ["O", 0.1502, 0.4926, 0.5974], ["Al", 0.4019, 0.8384, 0.8223], ["O", 0.6188, 0.6177, 0.4369], ["O", 0.8043, 0.5538, 0.2058], ["Al", 0.4153, 0.8215, 0.368], ["O", 0.2626, 0.6705, 0.4031], ["Al", 0.6584, 0.5023, 0.7094], ["O", 0.8578, 0.6627, 0.6192], ["O", 0.9152, 0.0211, 0.8376], ["O", 0.2554, 0.7716, 0.6994], ["O", 0.1424, 0.7733, 0.4429], ["Al", 0.89, 0.0114, 0.6226], ["Al", 0.1265, 0.3557, 0.5645], ["O", 0.8272, 0.0453, 0.4959], ["O", 0.4669, 0.9604, 0.6728], ["Al", 0.6965, 0.8969, 0.5301], ["O", 0.5937, 0.0077, 0.8396], ["O", 0.3252, 0.2489, 0.7523], ["O", 0.5848, 0.5946, 0.8299], ["Al", 0.29, 0.7834, 0.4627], ["O", 0.9051, 0.3181, 0.7319], ["Al", 0.9369, 0.6519, 0.2374], ["O", 0.5021, 0.1603, 0.3091], ["O", 0.0288, 0.7669, 0.5369], ["O", 0.2004, 0.9639, 0.5011], ["O", 0.5933, 0.3136, 0.5621], ["Al", 0.9622, 0.372, 0.4167], ["O", 0.2484, 0.178, 0.5492], ["Al", 0.8295, 0.2174, 0.6134], ["Al", 0.8462, 0.5406, 0.4351], ["O", 0.6507, 0.2776, 0.2167], ["Al", 0.4764, 0.6373, 0.7023], ["O", 0.4966, 0.7374, 0.3889], ["O", 0.8063, 0.5336, 0.3735], ["O", 0.3745, 0.6642, 0.7368], ["O", 0.1805, 0.3077, 0.6161], ["O", 0.3407, 0.4687, 0.7869], ["O", 0.085, 0.3499, 0.4264], ["Al", 0.6257, 0.1241, 0.3533], ["Al", 0.9168, 0.6213, 0.6864], ["Al", 0.8505, 0.1943, 0.5114], ["Al", 0.2211, 0.4506, 0.6479], ["O", 0.5146, 0.9679, 0.3397], ["Al", 0.0052, 0.4971, 0.6034], ["O", 0.3545, 0.4766, 0.4265], ["O", 0.9038, 0.3682, 0.639], ["O", 0.2516, 0.7163, 0.8013], ["O", 0.2339, 0.3894, 0.5161], ["O", 0.4468, 0.8238, 0.5971], ["Al", 0.6416, 0.9752, 0.7839], ["O", 0.9261, 0.5122, 0.5539], ["O", 0.7829, 0.4608, 0.6956], ["Al", 0.4056, 0.9353, 0.6135], ["Al", 0.0586, 0.0946, 0.8074], ["Al", 0.5588, 0.3098, 0.3404], ["Al", 0.5256, 0.2388, 0.7574], ["O", 0.7877, 0.0497, 0.7521], ["O", 0.2372, 0.2258, 0.4608], ["Al", 0.8661, 0.948, 0.4601], ["Al", 0.8897, 0.6296, 0.5612], ["Al", 0.5879, 0.74, 0.8421], ["Al", 0.789, 0.3228, 0.6937], ["O", 0.9869, 0.2628, 0.275], ["O", 0.8719, 0.4339, 0.2736], ["O", 0.3594, 0.9413, 0.8541], ["Al", 0.0444, 0.8294, 0.4748], ["O", 0.4678, 0.0783, 0.5864], ["Al", 0.0487, 0.4647, 0.7399], ["O", 0.8818, 0.8955, 0.6639], ["Al", 0.3732, 0.6272, 0.4274], ["O", 0.584, 0.2306, 0.8794], ["O", 0.7205, 0.1751, 0.2983], ["O", 0.2377, 0.8782, 0.61], ["O", 0.6497, 0.4316, 0.2962], ["O", 0.4332, 0.713, 0.837], ["O", 0.5727, 0.9222, 0.5043], ["Al", 0.8363, 0.947, 0.7848], ["O", 0.4123, 0.899, 0.4267], ["O", 0.151, 0.0686, 0.6765], ["Al", 0.7323, 0.4217, 0.2431], ["Al", 0.1788, 0.1582, 0.6115], ["O", 0.0194, 0.968, 0.4659], ["Al", 0.8785, 0.2994, 0.2973], ["Al", 0.1698, 0.7644, 0.2959], ["Al", 0.4404, 0.7839, 0.5339], ["Al", 0.4913, 0.4563, 0.4252], ["O", 0.4838, 0.906, 0.7636], ["O", 0.9841, 0.5256, 0.431], ["O", 0.8884, 0.1385, 0.6553], ["O", 0.7813, 0.826, 0.505], ["Al", 0.42, 0.8185, 0.7086], ["O", 0.8863, 0.6957, 0.455], ["Al", 0.0207, 0.9307, 0.7011], ["O", 0.7917, 0.6598, 0.7073], ["O", 0.6478, 0.2696, 0.3803], ["Al", 0.1957, 0.8637, 0.5476], ["Al", 0.7335, 0.5839, 0.3264], ["O", 0.974, 0.9592, 0.7581], ["O", 0.736, 0.9376, 0.5944], ["Al", 0.1113, 0.6522, 0.4013], ["O", 0.5497, 0.5642, 0.7294], ["Al", 0.3029, 0.598, 0.7941], ["Al", 0.5529, 0.0054, 0.4567], ["O", 0.3077, 0.8267, 0.5248], ["O", 0.0502, 0.2032, 0.7523], ["Al", 0.1649, 0.7408, 0.7558], ["O", 0.7195, 0.4077, 0.4643], ["O", 0.194, 0.0682, 0.8285], ["O", 0.1508, 0.4361, 0.7029], ["Al", 0.5828, 0.8023, 0.6151], ["O", 0.0249, 0.5974, 0.7387], ["Al", 0.167, 0.0862, 0.4958], ["O", 0.6728, 0.8452, 0.7942], ["O", 0.4856, 0.3881, 0.4838], ["O", 0.2416, 0.9355, 0.3019], ["O", 0.8444, 0.2805, 0.4602], ["O", 0.0391, 0.6221, 0.6428], ["Al", 0.5928, 0.1529, 0.2552], ["Al", 0.6488, 0.7419, 0.3884], ["O", 0.0706, 0.6509, 0.3409], ["Al", 0.4886, 0.4691, 0.7847], ["Al", 0.7887, 0.7324, 0.6523], ["O", 0.5713, 0.4403, 0.6509], ["O", 0.0394, 0.7988, 0.6892], ["Al", 0.4042, 0.9653, 0.2952], ["H", 0.9775, 0.2312, 0.2422], ["H", 0.2123, 0.9941, 0.2942], ["H", 0.1141, 0.1529, 0.2888], ["H", 0.2498, 0.2105, 0.3058], ["H", 0.5906, 0.5566, 0.8599], ["H", 0.5006, 0.3288, 0.8539], ["H", 0.6534, 0.2543, 0.9015], ["H", 0.7472, 0.8758, 0.8911]]}, "structure_after_r2scan": {"lattice_angstrom": [[12.271, 0.0, 0.0], [-6.135, 10.627, 0.0], [0.0, 0.0, 27.337]], "sites_fractional": [["Mo", 0.1727, 0.6202, 0.0329], ["Te", 0.8387, 0.2888, 0.9666], ["Te", 0.8394, 0.289, 0.0993], ["Mo", 0.3367, 0.9521, 0.032], ["Te", 0.0057, 0.6213, 0.9676], ["Te", 0.0058, 0.6193, 0.0992], ["Mo", 0.1722, 0.1204, 0.0327], ["Te", 0.8434, 0.7884, 0.9683], ["Te", 0.8387, 0.7874, 0.0993], ["Mo", 0.3365, 0.4524, 0.0324], ["Te", 0.0048, 0.1205, 0.9668], ["Te", 0.0058, 0.1218, 0.0983], ["Mo", 0.5056, 0.7898, 0.0329], ["Te", 0.1712, 0.4541, 0.9662], ["Te", 0.1717, 0.4534, 0.0986], ["Mo", 0.504, 0.2888, 0.0312], ["Te", 0.1696, 0.9524, 0.967], ["Te", 0.174, 0.9552, 0.0991], ["Mo", 0.6736, 0.6216, 0.0327], ["Te", 0.3351, 0.286, 0.9661], ["Te", 0.3391, 0.2876, 0.0981], ["Mo", 0.8385, 0.9541, 0.0331], ["Te", 0.5049, 0.6211, 0.9679], ["Te", 0.5049, 0.6207, 0.0979], ["Mo", 0.6736, 0.1242, 0.0333], ["Te", 0.3382, 0.7856, 0.9667], ["Te", 0.3385, 0.788, 0.0987], ["Mo", 0.8377, 0.4538, 0.033], ["Te", 0.5047, 0.1199, 0.9669], ["Te", 0.5036, 0.1219, 0.0976], ["Mo", 0.0072, 0.7876, 0.0343], ["Te", 0.6733, 0.4565, 0.9663], ["Te", 0.6694, 0.4526, 0.0981], ["Mo", 0.005, 0.2884, 0.0324], ["Te", 0.6731, 0.9585, 0.9682], ["Te", 0.6722, 0.9561, 0.099], ["O", 0.3193, 0.7727, 0.3165], ["Al", 0.7373, 0.6897, 0.4866], ["O", 0.5792, 0.4079, 0.7682], ["O", 0.1666, 0.0888, 0.2832], ["Al", 0.2488, 0.9876, 0.8225], ["Al", 0.9053, 0.5263, 0.3341], ["O", 0.7288, 0.5862, 0.5339], ["O", 0.6321, 0.6965, 0.6366], ["O", 0.4778, 0.0059, 0.2422], ["O", 0.3992, 0.1406, 0.8152], ["O", 0.1648, 0.8863, 0.7779], ["Al", 0.2017, 0.355, 0.4574], ["O", 0.5667, 0.1555, 0.4895], ["Al", 0.1807, 0.3591, 0.7856], ["O", 0.6794, 0.1986, 0.6606], ["Al", 0.624, 0.4272, 0.518], ["O", 0.5352, 0.8048, 0.6843], ["Al", 0.5104, 0.5411, 0.6254], ["Al", 0.3076, 0.1858, 0.7067], ["Al", 0.2953, 0.2297, 0.8233], ["Al", 0.5831, 0.1749, 0.554], ["O", 0.093, 0.6819, 0.2432], ["O", 0.4357, 0.3643, 0.8454], ["O", 0.6725, 0.6864, 0.342], ["O", 0.1357, 0.4777, 0.7982], ["Al", 0.4856, 0.3241, 0.6143], ["Al", 0.6799, 0.2573, 0.4439], ["O", 0.9098, 0.381, 0.3586], ["O", 0.771, 0.8853, 0.4157], ["O", 0.5542, 0.7531, 0.5577], ["O", 0.0244, 0.0684, 0.5965], ["O", 0.4884, 0.3893, 0.3795], ["O", 0.7284, 0.1805, 0.5636], ["O", 0.3564, 0.6899, 0.4897], ["O", 0.6462, 0.2071, 0.7509], ["Al", 0.9139, 0.1929, 0.7274], ["O", 0.8848, 0.6503, 0.2973], ["O", 0.3429, 0.2305, 0.6438], ["Al", 0.4926, 0.0966, 0.8616], ["O", 0.1726, 0.2655, 0.8365], ["O", 0.9607, 0.2718, 0.5607], ["Al", 0.1426, 0.7809, 0.664], ["O", 0.6944, 0.8142, 0.8904], ["O", 0.4457, 0.4267, 0.5787], ["O", 0.3861, 0.551, 0.6548], ["O", 0.6495, 0.1017, 0.4148], ["Al", 0.5475, 0.1234, 0.6999], ["O", 0.4434, 0.1749, 0.719], ["Al", 0.3392, 0.3378, 0.5288], ["O", 0.1422, 0.4966, 0.6029], ["Al", 0.4014, 0.8546, 0.8295], ["O", 0.6138, 0.6254, 0.442], ["O", 0.8053, 0.5528, 0.205], ["Al", 0.4107, 0.824, 0.3734], ["O", 0.2563, 0.6738, 0.4099], ["Al", 0.6509, 0.5078, 0.7155], ["O", 0.8506, 0.6692, 0.6244], ["O", 0.9023, 0.033, 0.8425], ["O", 0.2478, 0.7817, 0.7068], ["O", 0.1354, 0.777, 0.4478], ["Al", 0.8871, 0.0208, 0.6286], ["Al", 0.1201, 0.3598, 0.5705], ["O", 0.8195, 0.0528, 0.5012], ["O", 0.4561, 0.9722, 0.6787], ["Al", 0.6908, 0.9054, 0.5358], ["O", 0.5726, 0.0148, 0.8459], ["O", 0.3046, 0.2693, 0.7586], ["O", 0.5877, 0.6085, 0.8298], ["Al", 0.2835, 0.7861, 0.468], ["O", 0.9019, 0.3297, 0.7381], ["Al", 0.9352, 0.6186, 0.241], ["O", 0.5012, 0.1792, 0.3133], ["O", 0.0219, 0.7714, 0.542], ["O", 0.1945, 0.9688, 0.5069], ["O", 0.5872, 0.3203, 0.567], ["Al", 0.952, 0.3739, 0.4206], ["O", 0.2474, 0.1855, 0.5558], ["Al", 0.8124, 0.2184, 0.6215], ["Al", 0.8385, 0.5476, 0.4388], ["O", 0.634, 0.2795, 0.219], ["Al", 0.4709, 0.6479, 0.708], ["O", 0.4925, 0.7417, 0.3943], ["O", 0.8033, 0.5449, 0.3767], ["O", 0.3695, 0.6757, 0.7423], ["O", 0.1801, 0.3161, 0.6219], ["O", 0.3414, 0.4869, 0.7945], ["O", 0.077, 0.3555, 0.4322], ["Al", 0.6059, 0.1331, 0.3552], ["Al", 0.9106, 0.627, 0.6942], ["Al", 0.8431, 0.2022, 0.5172], ["Al", 0.2176, 0.4593, 0.653], ["O", 0.4974, 0.9713, 0.3437], ["Al", 0.9974, 0.5008, 0.6102], ["O", 0.3477, 0.4813, 0.4327], ["O", 0.8915, 0.3711, 0.6445], ["O", 0.25, 0.7284, 0.8081], ["O", 0.2282, 0.3955, 0.522], ["O", 0.443, 0.8353, 0.6027], ["Al", 0.6346, 0.998, 0.7891], ["O", 0.92, 0.5174, 0.5604], ["O", 0.7762, 0.4662, 0.7036], ["Al", 0.3988, 0.9445, 0.6193], ["Al", 0.0502, 0.11, 0.8155], ["Al", 0.5575, 0.3273, 0.3435], ["Al", 0.5392, 0.2502, 0.7775], ["O", 0.7826, 0.0682, 0.758], ["O", 0.229, 0.2302, 0.4673], ["Al", 0.8608, 0.956, 0.4661], ["Al", 0.8836, 0.6347, 0.567], ["Al", 0.5881, 0.7518, 0.843], ["Al", 0.7834, 0.3295, 0.7008], ["O", 0.9746, 0.2682, 0.2772], ["O", 0.8637, 0.4402, 0.2759], ["O", 0.3431, 0.9469, 0.8602], ["Al", 0.0388, 0.8349, 0.4801], ["O", 0.4553, 0.0809, 0.588], ["Al", 0.0474, 0.4736, 0.7461], ["O", 0.8789, 0.9037, 0.669], ["Al", 0.3698, 0.6327, 0.4336], ["O", 0.601, 0.263, 0.8473], ["O", 0.7075, 0.1795, 0.3018], ["O", 0.2297, 0.8805, 0.6157], ["O", 0.6473, 0.447, 0.2982], ["O", 0.4342, 0.7282, 0.8425], ["O", 0.5668, 0.9302, 0.5091], ["Al", 0.8272, 0.9614, 0.7886], ["O", 0.4058, 0.9017, 0.4318], ["O", 0.1508, 0.0779, 0.6842], ["Al", 0.7169, 0.4251, 0.2425], ["Al", 0.1787, 0.1658, 0.6191], ["O", 0.0135, 0.9744, 0.4731], ["Al", 0.8653, 0.3015, 0.2999], ["Al", 0.1668, 0.7388, 0.2975], ["Al", 0.435, 0.792, 0.54], ["Al", 0.4857, 0.4635, 0.4308], ["O", 0.476, 0.9209, 0.7686], ["O", 0.9737, 0.5278, 0.435], ["O", 0.8813, 0.1461, 0.6617], ["O", 0.7744, 0.8333, 0.5105], ["Al", 0.4131, 0.8293, 0.7148], ["O", 0.8799, 0.7028, 0.4597], ["Al", 0.0168, 0.94, 0.7079], ["O", 0.7851, 0.6655, 0.7132], ["O", 0.6425, 0.2829, 0.3843], ["Al", 0.1888, 0.8675, 0.5533], ["Al", 0.7392, 0.6002, 0.3274], ["O", 0.9626, 0.97, 0.7626], ["O", 0.7328, 0.9487, 0.5999], ["Al", 0.1042, 0.6541, 0.407], ["O", 0.54, 0.5681, 0.7331], ["Al", 0.3012, 0.6113, 0.8007], ["Al", 0.5462, 0.0121, 0.4609], ["O", 0.2988, 0.8287, 0.53], ["O", 0.0457, 0.2168, 0.7611], ["Al", 0.1574, 0.7475, 0.7636], ["O", 0.7124, 0.4151, 0.4685], ["O", 0.1711, 0.0701, 0.8348], ["O", 0.1444, 0.4469, 0.7066], ["Al", 0.5788, 0.8131, 0.6213], ["O", 0.019, 0.6042, 0.7459], ["Al", 0.1625, 0.092, 0.503], ["O", 0.6628, 0.863, 0.7959], ["O", 0.4794, 0.3953, 0.4895], ["O", 0.2353, 0.9091, 0.2988], ["O", 0.8335, 0.2828, 0.4643], ["O", 0.0313, 0.626, 0.6499], ["Al", 0.5777, 0.1584, 0.2589], ["Al", 0.647, 0.7495, 0.393], ["O", 0.0665, 0.6457, 0.346], ["Al", 0.4808, 0.4754, 0.7898], ["Al", 0.785, 0.7403, 0.6583], ["O", 0.5699, 0.4505, 0.6558], ["O", 0.031, 0.8055, 0.6946], ["Al", 0.3949, 0.9363, 0.2931], ["H", 0.9712, 0.2401, 0.2444], ["H", 0.204, 0.9652, 0.2892], ["H", 0.0914, 0.0954, 0.2831], ["H", 0.2328, 0.173, 0.2902], ["H", 0.6209, 0.5847, 0.8572], ["H", 0.5017, 0.3474, 0.856], ["H", 0.6882, 0.3055, 0.8575], ["H", 0.7699, 0.8935, 0.8823]]}, "definitions": "The barrier for holes is the channel's valence edge less the insulator's, and that for electrons is the insulator's conduction edge less the channel's. By our own rule, the glass's valence edge passes over one filled level for every 20 anions, which in oxides usually puts it 0.2 to 0.7 eV under the highest, and with nitrogen can put it further. Its conduction edge passes over up to as many empty levels that are spread over fewer than ten atoms.", "run_times": ["r²SCAN and HSE06 on the channel in our DFT code, 2 runs (3 to 12 atoms): 17 to 235 s each on 16 vCPUs (AMD EPYC, Intel Xeon).", "melt, quench and vibrations of the glass with PET-MAD, 6 runs (125 atoms): 1,840 to 2,189 s each on 4 vCPUs (Intel Xeon).", "r²SCAN relaxation of the glass in our DFT code, 6 runs (125 atoms): 111 to 282 s each on 16 vCPUs (AMD EPYC, Intel Xeon).", "levels of the glass in our DFT code, once with HSE06 and twice with dielectric-dependent PBE0, 6 runs (125 atoms): 141 to 354 s each on 16 vCPUs (AMD EPYC, Intel Xeon).", "melt and quench of the film with PET-MAD, 16 runs (182 atoms): 1,233 to 3,356 s each on 4 vCPUs (AMD EPYC, Intel Xeon).", "relaxation of the sheet on the film with PET-MAD and D3, 16 runs (218 atoms): 474 to 2,019 s each on 4 vCPUs (AMD EPYC, Intel Xeon).", "r²SCAN+rVV10 relaxation of the stack in our DFT code, 16 runs (218 atoms): 85 to 176 s each on 16 vCPUs (AMD EPYC, Intel Xeon)."]}